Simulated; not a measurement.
{"formula": "Pb2ZnO2I2", "space_group": "C2/m", "property": "refractive index and optical absorption", "method": {"name": "r²SCAN with spin–orbit coupling, by independent particles, with the shift that would give HSE06's gap without the coupling, and without excitons, local fields or phonons", "program": "dft", "known_error": "In our tests it missed 15 measured gaps of compounds of Tl, Pb or Bi by 0.4 eV on average, mostly too low, and eight refractive indices were 4% too high."}, "notes": ["Each transition is smeared by 0.1 eV, which limits how well an onset is placed.", "Local fields would lower the index and the absorption most for light polarised perpendicular to its layers. In our tests on four layered semiconductors, that index less the one within the layers was 0.2 to 0.6 too high, so a large birefringence may be half the real one, and a small one many times too small or of the wrong sign.", "In our tests on five halides of Tl or Pb, HSE06's gap with the coupling was 0.4 to 1.0 eV narrower than the measured one.", "The remaining notes are on the crystal's structure and ground state.", "The gap in r²SCAN+rVV10 is typically 20 to 30% too narrow, by our tests.", "With spin–orbit coupling a gap in r²SCAN+rVV10 is usually too narrow, so it needn't be nearer the real one than the gap without."], "structure": {"cell": {"a": 11.802, "b": 4.025, "c": 8.26, "beta": 121.63}, "sites": [["Pb", "4i", 0.196, 0, 0.786], ["Zn", "2a", 0, 0, 0], ["O", "4i", 0.1768, 0, 0.055], ["I", "4i", 0.4316, 0, 0.68]], "relaxed_in": "r²SCAN+rVV10", "starting_structure": "a calculated one from the Alexandria database"}, "values": {"refractive_index_at_long_wavelengths": 2.53, "electronic_permittivity": 6.38, "refractive_index_at_589_nm": 2.73, "refractive_index_at_589_nm_by_polarisation": {"nearly perpendicular to the ab plane": 2.54, "along b": 2.68, "at 5° from a": 2.94}, "birefringence_at_long_wavelengths": 0.285, "birefringence_at_589_nm": 0.401, "abbe_number": 8.7, "onset_of_direct_absorption_at_1_per_μm_eV": 2.85, "onset_above_band_gap_eV": 0.03, "onset_of_direct_absorption_at_10_per_μm_eV": 3.3, "direct_absorption_at_589_nm_per_μm": 0, "efficiency_of_an_ideal_solar_cell_0.5_μm_thick_by_direct_absorption_percent": 6.1}, "ground_state": {"method": "r²SCAN+rVV10", "program": "dft", "energy_above_hull_meV_per_atom": 52, "magnetic_order": "none"}, "notes_on_the_results": {"notes": ["Every transition is moved up by 0.40 eV, which without the coupling would make the least direct gap 3.23 eV, as in HSE06. The coupling narrows r²SCAN's least direct gap by 0.39 eV, to 2.45 eV, which the shift makes 2.85 eV. It narrows r²SCAN's band gap by 0.32 eV, and the same change turns the 3.13 eV in HSE06 into 2.81 eV.", "Some polarisation reaches 1 per μm at 2.85 eV, and at 3.10 eV all of them do, a spread of 0.26 eV. The first polarisation lies at 6° from a and the last nearly perpendicular to the ab plane, 90° apart.", "Up to 10 eV, the mean ε₂, smoothed by 0.1 eV, has peaks of 8.5 at 4.3 eV and 7.7 at 6.8 eV.", "Sunlight (AM1.5G) offers 3.0 mA/cm² above the band gap of 2.81 eV, of which a film 500 nm thick on a mirror, with no reflection at its front, absorbs 2.6. With only the radiative loss of a perfect absorber with that gap, a film's efficiency would be 6.1%.", "Without the coupling, by the same functional and shift, absorption would reach 1 per μm at 3.24 eV, which is 0.11 eV above its band gap of 3.13 eV; the spread between polarisations would be 0.30 eV; the index at 589 nm would be 2.62; the Abbe number would be 12.3; a film's efficiency would be 2.4%."]}, "run_times": {"this_property": ["r²SCAN single point, 2 runs (7 atoms): 7 s (60 k-points) and 26 s (240 k-points) on 4 vCPUs (Intel Xeon).", "r²SCAN single point with band energies, 3 runs (7 atoms, 60 k-points): from 7 s (bands at 22 k-points) to 19 s (bands at 70 k-points) on 4 vCPUs (Intel Xeon), summing to 45 s.", "HSE06 single point with band energies (7 atoms, 72 k-points, bands at 6 k-points): 16 s on 16 vCPUs (Intel Xeon).", "r²SCAN+SOC single point with band energies (7 atoms, 60 k-points, with a search for the band edges over many further k-points): 19 s on 16 vCPUs (Intel Xeon).", "r²SCAN+SOC single point with independent-particle optics (7 atoms, 108 k-points, 2,916-point k-mesh for the optics, 150 bands): 9.5 min on 16 vCPUs (Intel Xeon).", "r²SCAN single point with independent-particle optics (7 atoms, 108 k-points, 2,916-point k-mesh for the optics, 75 bands): 64 s on 16 vCPUs (Intel Xeon).", "r²SCAN single point with independent-particle optics (7 atoms, 108 k-points, 75 bands, k·p interpolation between the k-points): 41 s on 4 vCPUs (Intel Xeon).", "Together these used 3.1 vCPU-hours."]}}